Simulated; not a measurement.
{"formula": "Pd4AuS", "space_group": "C2/c", "property": "Mössbauer parameters", "of": {"nucleus": "197Au"}, "method": {"name": "r²SCAN", "program": "dft", "known_error": "Those of linear gold(I) were 11 to 38% too small, and those of square-planar gold(III) up to 1.9 mm/s off, most of all where the measured one is near zero."}, "notes": ["Spin–orbit coupling is left out, which can move the gradients at and beside Au. In our tests it moved some heavy elements' by next to nothing, and Bi's in Bi₂Se₃ by over half."], "structure": {"cell": {"a": 13.448, "b": 5.283, "c": 5.51, "beta": 101.48}, "sites": [["Pd", "8f", 0.0884, 0.086, 0.9376], ["Pd", "8f", 0.1762, 0.3826, 0.6047], ["Au", "4e", 0, 0.401, 0.25], ["S", "4c", 0.25, 0.25, 0]], "relaxed_in": "r²SCAN", "starting_structure": "a calculated one from the Alexandria database"}, "values": {"sites": {"Au": {"isomer_shift_mm_per_s": null, "quadrupole_splitting_mm_per_s": 0.31, "Vzz_1e21_V_per_m2": 2.93, "asymmetry": 0.05, "Vzz_axis": "towards a neighbouring Pd"}}}, "ground_state": {"method": "r²SCAN", "program": "dft", "energy_above_hull_meV_per_atom": 81, "magnetic_order": "none"}, "notes_on_the_results": {"notes": ["The parameters are for atoms at rest. Velocities are for the γ ray of 77.3 keV. The splitting has the sign of eQVzz, for the ground level's tabulated quadrupole moment Q of +547 mb (Stone, IAEA, INDC(NDS)-0833, 2021).", "At Au the isomer shift comes out as +0.33 mm/s.", "At Au, a coarser mesh of k-points changes the quadrupole splitting by 0.03 mm/s.", "By Löwdin's projections in the DFT code, Au's d orbitals hold 9.77 electrons, and dxy + dx²−y² − (dxz + dyz)/2 − dz² is +0.02, with z along the axis of Vzz. These counts move charge from anions to cations, so they compare only between sites with like neighbours, and to about 0.03 electron. A positive imbalance makes Vzz more positive, but uneven p orbitals, which aren't counted, often outweigh it.", "The isomer shift is against a source in Pt, from the density at the nucleus by a straight line that is fitted to the measured shifts of 12 sites. It misses those by nearly a fifth of their range, so the shift isn't given as a value."]}, "run_times": {"this_property": ["r²SCAN single point with electric field gradients (12 atoms, 960 k-points): 57 s on 16 vCPUs (Intel Xeon).", "r²SCAN single point with electric field gradients on a coarser k-mesh as a check (12 atoms, 480 k-points): 94 s on 4 vCPUs (Intel Xeon).", "r²SCAN single point (12 atoms, 480 k-points): 25 s on 16 vCPUs (Intel Xeon).", "Together these used 28 vCPU-minutes."]}}